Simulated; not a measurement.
{"series": "Na adatoms on faces of Cu", "what_changes": "the face", "about": "These values are gathered from the members' own records, and the series may have further members that aren't given here. A pair of members is compared in the methods that have both. The methods disagree on it if two put it in opposite orders, each by more than any stated margin, and it's otherwise too close to tell if one is within that margin. Signs are counted likewise. A percentage is null where the mean size is within the margin. Agreement between methods doesn't show that they're right.", "quantities": [{"quantity": "barrier for hopping, in the easiest direction, in eV", "methods_and_checks": ["Plane-wave PAW in the DFT code. Sites and paths were searched on a learned potential that was corrected to each member's first method, and were converged in every semilocal one, while any hybrid's values are single points. A barrier for hopping is the highest saddle on the lowest route that was found from the adatom's lowest site to a copy of it, less that site's energy. On flat faces, mostly of metals, r²SCAN+rVV10's barriers have a median error of 26% against 87 measurements, which misses our mark of 20%."], "members": [{"member": "Cu(100)", "r²SCAN+rVV10": 0.076, "PBEsol": 0.083, "RPBE": 0.084}, {"member": "Cu(110)", "r²SCAN+rVV10": 0.046, "PBEsol": 0.055, "RPBE": 0.053}, {"member": "Cu(111)", "note": "Its own record lists a doubt.", "r²SCAN+rVV10": 0.006, "PBEsol": 0.006, "RPBE": 0.006}], "agreement": {"margin": 0.02, "all methods": {"on_each_member's_sign": {"agree": 2, "disagree": 0, "too_close_to_tell": 1}, "on_each_pair's_order": {"agree": 3, "disagree": 0}}, "PBEsol against r²SCAN+rVV10": {"on_each_member's_sign": {"agree": 2, "disagree": 0, "too_close_to_tell": 1}, "on_each_pair's_order": {"agree": 3, "disagree": 0}, "mean_difference": 0.00533, "mean_absolute_difference_as_percent_of_the_mean_size": 12.5, "mean_absolute_difference_in_changes_between_members_as_percent_of_their_mean_size": 12.9}, "RPBE against r²SCAN+rVV10": {"on_each_member's_sign": {"agree": 2, "disagree": 0, "too_close_to_tell": 1}, "on_each_pair's_order": {"agree": 3, "disagree": 0}, "mean_difference": 0.005, "mean_absolute_difference_as_percent_of_the_mean_size": 11.7, "mean_absolute_difference_in_changes_between_members_as_percent_of_their_mean_size": 11.4}}}, {"quantity": "adsorption energy, in eV", "methods_and_checks": ["Plane-wave PAW in the DFT code. Sites and paths were searched on a learned potential that was corrected to each member's first method, and were converged in every semilocal one, while any hybrid's values are single points. An adsorption energy is from the clean slab and the free atom, and is negative where the atom binds. Against 26 measured adsorption energies of metal atoms, nearly all on metals, r²SCAN+rVV10's median error is 26% (0.53 eV; always guessing the measured median gives 15%), and it binds too strongly in 21. That misses our mark of 10%."], "members": [{"member": "Cu(100)", "r²SCAN+rVV10": -2.073, "PBEsol": -2.031, "RPBE": -1.616}, {"member": "Cu(110)", "r²SCAN+rVV10": -2.11, "PBEsol": -2.078, "RPBE": -1.686}, {"member": "Cu(111)", "note": "Its own record lists a doubt.", "r²SCAN+rVV10": -2.282, "PBEsol": -2.207, "RPBE": -1.809}], "agreement": {"margin": 0.02, "all methods": {"on_each_member's_sign": {"agree": 3, "disagree": 0}, "on_each_pair's_order": {"agree": 3, "disagree": 0}}, "PBEsol against r²SCAN+rVV10": {"on_each_member's_sign": {"agree": 3, "disagree": 0}, "on_each_pair's_order": {"agree": 3, "disagree": 0}, "mean_difference": 0.0497, "mean_absolute_difference_as_percent_of_the_mean_size": 2.3, "mean_absolute_difference_in_changes_between_members_as_percent_of_their_mean_size": 20.6}, "RPBE against r²SCAN+rVV10": {"on_each_member's_sign": {"agree": 3, "disagree": 0}, "on_each_pair's_order": {"agree": 3, "disagree": 0}, "mean_difference": 0.451, "mean_absolute_difference_as_percent_of_the_mean_size": 20.9, "mean_absolute_difference_in_changes_between_members_as_percent_of_their_mean_size": 23.4}}}]}